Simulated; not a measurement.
{"formula": "Ca2Pt2Sn3", "space_group": "C2/m", "property": "optical response and colour of a metal", "method": {"name": "r²SCAN", "program": "dft", "known_error": "In our tests on 21 metals, its reflectance near 633 nm missed the measured one by 4 percentage points in the median, but by 19 to 28 in copper, TiN and AuAl₂, and in an earlier test by 38 in VN."}, "notes": ["The spectrum is that of independent particles, without local fields or spin–orbit coupling. The free electrons' damping isn't calculated, but taken as 0.1 eV. The transitions between bands are smeared by 0.1 eV, and their lifetimes, which would smooth peaks and dips, are left out.", "A reflectance is a flat surface's at normal incidence, and the colour is that of its mirror reflection in daylight. They and ε are means over polarisations. The film is free-standing and has that mean ε, and the sunlight is AM1.5G. The sphere is far smaller than the wavelength, and a value for a range is a mean over photon energy.", "The lowest plasmon is taken as the first energy at which ε₁ rises through zero with an ε₂ under 2, or under 5 if that zero is sharp. The strongest peak of energy loss can lie far higher. Over 8 eV ε₁ often grazes zero, so the plasmon can be many eV wide, and another zero could have counted. Its energy hasn't been tested against measurement."], "values": {"unscreened_plasma_energy_of_free_electrons_eV": 4.54, "least_unscreened_plasma_energy_over_polarisations_eV": 4.05, "polarisation_of_plasmon_and_onset": "in the direction in which the crystal conducts best", "lowest_plasmon_eV": 12.83, "interband_onset_eV": null, "reflectance_percent": {"450 nm": 53, "550 nm": 53, "633 nm": 57, "650 nm": 57}, "permittivity_at_633_nm": {"ε1": -5.7, "ε2": 16}, "interband_ε2": {"0.5 eV": 48, "0.75 eV": 45, "1 eV": 34, "1.25 eV": 26, "1.5 eV": 24, "2 eV": 16, "3 eV": 9.2, "5 eV": 7.5}, "plasmonic_quality_−ε1/ε2_at_633_nm": 0.35, "colour_CIELAB": {"L*": 79, "a*": 1, "b*": 2, "C*": 2}, "sunlight_absorbed_by_an_opaque_piece_percent": 40, "daylight_through_a_10_nm_film_percent": 29, "width_of_hyperbolic_range_eV": 0.0, "absorption_of_a_small_sphere_in_water_um2_per_um3": {"400 to 700 nm": 20, "700 to 1350 nm": 5.9}, "mean_interband_ε2_from_800_to_2500_nm": 35}, "structure": {"cell": {"a": 10.935, "b": 4.305, "c": 7.539, "beta": 114.59}, "sites": [["Ca", "4i", 0.3492, 0, 0.202], ["Pt", "4i", 0.3579, 0, 0.7708], ["Sn", "2a", 0, 0, 0], ["Sn", "4i", 0.1229, 0, 0.45]], "relaxed_in": "r²SCAN", "starting_structure": "a calculated one from the Alexandria database"}, "ground_state": {"method": "r²SCAN", "program": "dft", "energy_above_hull_meV_per_atom": 104, "magnetic_order": "none"}, "notes_on_the_results": {"notes": ["The free electrons' plasma energy is 4.54 eV (5.0 at 57° from c, 4.5 along b and 4.1 at 32° from a). The plasmon is given for light polarised in the direction in which the crystal conducts best. With the transitions between bands, the lowest plasmon lies at 12.83 eV, where that polarisation's ε₁ rises through zero and ε₂, with the free electrons' part, is 0.85.", "For light polarised in the direction in which the crystal conducts best, the ε₂ of the transitions between bands is already over 1 at 0.3 eV, the lowest energy that is looked at, so no onset is given. A clear window, in which it stays under 1 just above the plasmon, is looked for only where the plasmon lies under 5 eV.", "At 633 nm, by axis, ε is −12 + 20i at 50° from c, −7.7 + 16i along b and 2.7 + 13i at 26° from a. Depending on the polarisation, the reflectance runs from 43 to 67%, a contrast of 24 points.", "The absorption of a small sphere of it in water has no strong, clear peak between 0.5 and 5 eV, but rises to 62 μm² per μm³ by 5 eV. The sphere's plasmon needs ε₁ near −3.5 and a small ε₂.", "From 3.40 eV to 5.74 eV, ε₁ is negative for one polarisation and positive for another, and that is the widest of several such stretches. But to count as hyperbolic it has to be larger in size than ε₂ in both, and no such range is 0.05 eV wide. Within that stretch it comes nearest at 5.40 eV, where ε is −2.7 + 5.9i nearly perpendicular to the ab plane and 0.66 + 6.4i at 9° from a."]}, "run_times": {"this_property": ["r²SCAN single point with independent-particle optics (7 atoms, 400 k-points, 200-point k-mesh for the optics, 116 bands, k·p interpolation between the k-points): 2.0 min on 4 vCPUs (Intel Xeon)."]}}